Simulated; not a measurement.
{"formula": "HgCd3S4", "space_group": "Pmn2_1", "property": "electric field gradients and quadrupole couplings", "method": {"name": "r²SCAN+rVV10", "program": "dft", "known_error": "These runs use's own PAW data, which differ from the ground state's."}, "notes": ["The gradients are for atoms at rest. Vzz is the tensor's principal value of largest size. A coupling is the size of eQVzz/h, for the isotope's tabulated quadrupole moment Q (Stone, IAEA, INDC(NDS)-0833, 2021). A site's number counts its element's sites in the structure's order.", "Spin–orbit coupling is left out, which can move the gradients at and beside Hg. In our tests it moved some heavy elements' by next to nothing, and Bi's in Bi₂Se₃ by over half.", "We haven't compared a gradient at Hg with measurement, so the known error doesn't cover it.", "The remaining notes are on the crystal's structure and ground state.", "Without spin–orbit coupling, a narrow gap in r²SCAN+rVV10 of a compound of Sb, Te, Hg or Tl can be too wide as well as too narrow."], "caution": "Some of these results are doubtful; see the notes after them.", "values": {"sites": {"Hg": {"Vzz_1e21_V_per_m2": 0.37, "asymmetry": 0.14, "Vzz_axis": "towards a neighbouring S", "isotope": "201Hg", "quadrupole_coupling_size_MHz": 3.45, "highest_NQR_line_MHz": 1.73}, "Cd1": {"Vzz_1e21_V_per_m2": -0.48, "asymmetry": 0.36}, "Cd2": {"Vzz_1e21_V_per_m2": 0.32, "asymmetry": 0.97}, "S1": {"Vzz_1e21_V_per_m2": 2.54, "asymmetry": 0.01, "isotope": "33S", "quadrupole_coupling_size_MHz": 4.26, "highest_NQR_line_MHz": 2.13}, "S2": {"Vzz_1e21_V_per_m2": 2.56, "asymmetry": 0.03, "isotope": "33S", "quadrupole_coupling_size_MHz": 4.3, "highest_NQR_line_MHz": 2.15}, "S3": {"Vzz_1e21_V_per_m2": 2.6, "asymmetry": 0.03, "isotope": "33S", "quadrupole_coupling_size_MHz": 4.36, "highest_NQR_line_MHz": 2.18}}}, "structure": {"cell": {"a": 8.297, "b": 7.186, "c": 6.758}, "sites": [["Hg", "2a", 0, 0.1666, 0], ["Cd", "2a", 0, 0.8337, 0.4994], ["Cd", "4b", 0.2501, 0.3333, 0.4993], ["S", "2a", 0, 0.1667, 0.3787], ["S", "2a", 0, 0.8311, 0.8747], ["S", "4b", 0.2483, 0.6657, 0.3747]], "relaxed_in": "r²SCAN+rVV10", "starting_structure": "a calculated one from the Alexandria database"}, "ground_state": {"method": "r²SCAN+rVV10", "program": "dft", "energy_above_hull_meV_per_atom": 13, "magnetic_order": "none"}, "notes_on_the_results": {"notes": ["Among the atoms of Hg, Vzz lies along 2 different directions.", "Where the asymmetry is near 1, Vzz's sign and axis say little."]}, "run_times": {"this_property": ["r²SCAN+rVV10 single point with electric field gradients (16 atoms, 96 k-points): 62 s on 4 vCPUs (Intel Xeon)."]}}